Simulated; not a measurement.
{"formula": "TiCoZnAl", "space_group": "F-43m", "property": "optical response and colour of a metal", "method": {"name": "r²SCAN", "program": "dft", "known_error": "In our tests on 21 metals, its reflectance near 633 nm missed the measured one by 4 percentage points in the median, but by 19 to 28 in copper, TiN and AuAl₂, and in an earlier test by 38 in VN."}, "notes": ["The spectrum is that of independent particles, without local fields or spin–orbit coupling. The free electrons' damping isn't calculated, but taken as 0.1 eV. The transitions between bands are smeared by 0.1 eV, and their lifetimes, which would smooth peaks and dips, are left out.", "A reflectance is a flat surface's at normal incidence, and the colour is that of its mirror reflection in daylight. They and ε are means over polarisations. The film is free-standing and has that mean ε, and the sunlight is AM1.5G. The sphere is far smaller than the wavelength, and a value for a range is a mean over photon energy.", "These are the figures of the magnetic order that is given, and can change much with that order. The plasma energy and colour can be far off if the moments are false. Its magnetic order, with its orbitals, has less symmetry than the structure, and so adds to any difference between polarisations. Domains, or warmth, would average that part out.", "The remaining notes are on the crystal's structure and ground state.", "r²SCAN puts the magnetic metals Cr, Fe and Co too low in energy beside many of their compounds, so one that has been made can seem unstable, most of all where that element is among its competing phases.", "r²SCAN can give a metal moments that are too large, or that the real one lacks, and can choose the wrong order."], "caution": "The crystal's structure or ground state is in some doubt; see the notes after the results.", "values": {"unscreened_plasma_energy_of_free_electrons_eV": null, "lowest_plasmon_eV": null, "interband_onset_eV": null, "reflectance_percent": {"450 nm": 49, "550 nm": 53, "633 nm": 51, "650 nm": 51}, "permittivity_at_633_nm": {"ε1": 6.4, "ε2": 22}, "interband_ε2": {"0.5 eV": 37, "0.75 eV": 22, "1 eV": 26, "1.25 eV": 43, "1.5 eV": 43, "2 eV": 22, "3 eV": 18, "5 eV": 9.4}, "colour_CIELAB": {"L*": 77, "a*": 0, "b*": 3, "C*": 3}, "sunlight_absorbed_by_an_opaque_piece_percent": 45, "daylight_through_a_10_nm_film_percent": 21, "width_of_hyperbolic_range_eV": null, "absorption_of_a_small_sphere_in_water_um2_per_um3": {"400 to 700 nm": 12, "700 to 1350 nm": 3.2}, "mean_interband_ε2_from_800_to_2500_nm": 34}, "structure": {"cell": {"a": 5.966}, "sites": [["Ti", "4a", 0, 0, 0], ["Co", "4c", 0.25, 0.25, 0.25], ["Zn", "4d", 0.75, 0.75, 0.75], ["Al", "4b", 0.5, 0.5, 0.5]], "relaxed_in": "r²SCAN", "starting_structure": "a calculated one from the Open Quantum Materials Database"}, "ground_state": {"method": "r²SCAN", "program": "dft", "energy_above_hull_meV_per_atom": 100, "magnetic_order": "antiferromagnetic"}, "notes_on_the_results": {"notes": ["In this method it is a semimetal, whose few free carriers depend on how the Fermi level is smeared. Their plasma energy comes out about 0.9 eV (1.0 at 35° from c, 1.0 at 44° from b and 0.8 at 55° from b), which is too rough to count as a value, and the plasmon gets none either.", "Up to 8 eV, the mean ε₂ of the transitions between bands has local peaks of 38 at 0.5 eV, 45 at 1.4 eV and 12 at 6.6 eV. It is already over 1 at 0.3 eV, the lowest energy that is looked at, so no onset is given.", "At 633 nm, depending on the polarisation, the reflectance runs from 50 to 54%, a contrast of 4 points.", "The absorption of a small sphere of it in water has no strong, clear peak between 0.5 and 5 eV, but rises to 55 μm² per μm³ by 5 eV. The sphere's plasmon needs ε₁ near −3.5 and a small ε₂.", "From 3.58 eV to 3.94 eV, ε₁ is negative for one polarisation and positive for another, and that is the widest of several such stretches. But to count as hyperbolic it has to be larger in size than ε₂ in both, and no such range is 0.05 eV wide. Within that stretch it comes nearest at 3.80 eV, where ε is −1.3 + 14i at 38° from a and 0.62 + 14i at 55° from a.", "The order of its spins splits polarisations that the structure makes alike, so its contrast between polarisations and any hyperbolic range may owe something to that order, and aren't given as values.", "The remaining notes are on the crystal's structure and ground state.", "In its magnetic order, a distortion strains the crystal by up to 0.3%, which is averaged out in the structure that is given."]}, "run_times": {"this_property": ["r²SCAN single point with independent-particle optics (8 atoms, 2,048 k-points, 99 bands, k·p interpolation between the k-points, spin-polarised): 93 s on 16 vCPUs (AMD EPYC)."]}}